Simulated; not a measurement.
{"formula": "SrYAg", "space_group": "I4mm", "property": "relaxed structure and formation energy", "method": {"name": "r²SCAN", "program": "dft", "known_error": "On alloys and other crystals with few anions or none in our tests, it missed measured formation enthalpies by 0.05 eV per atom and volumes by 1.5% on average. Its competing phases and elements may have used any of our builds. Put on one zero, their energies agreed within 0.13 meV per atom in nine of ten, but about one magnetic run in fifty ended in another state."}, "notes": ["A learned potential took the relaxation's first steps, and DFT finished it. No distortion of lower symmetry was looked for, except any that an order of spins or orbitals brings, so the crystal may be unstable against one.", "In our tests the cohesive energies of 22 transition metals missed by 0.4 eV per atom on average, and a compound carries its elements' errors in proportion.", "The states at the Fermi level are averaged over about 0.1 eV."], "structure": {"cell": {"a": 3.759, "c": 13.578}, "sites": [["Sr", "2a", 0, 0, 0], ["Y", "2a", 0, 0, 0.2706], ["Ag", "2a", 0, 0, 0.6613]], "relaxed_in": "r²SCAN", "before_relaxation": {"source": "a calculated one from the Alexandria database", "space_group": "I4mm", "cell": {"a": 3.763, "c": 13.576}, "sites": [["Sr", "2a", 0, 0, 0], ["Y", "2a", 0, 0, 0.2753], ["Ag", "2a", 0, 0, 0.6627]]}}, "values": {"formation_energy_eV_per_atom": null, "cohesive_energy_eV_per_atom": 3.05, "band_gap_eV": 0.0, "states_at_fermi_level_per_eV_per_atom": 0.64, "unenhanced_sommerfeld_coefficient_mJ_per_K2_per_mol_of_atoms": 1.52, "density_g_per_cm3": 4.92, "volume_Å3_per_atom": 31.97, "magnetic_order": "antiferromagnetic", "kind_of_order_is_decided_in_this_method": true, "net_moment_μB_per_formula_unit": 0.0, "dimensions_of_bonding": 3, "is_polar": true, "nearest_neighbours_Å": {"Y–Ag": 3.04, "Sr–Ag": 3.44}, "neighbours": {"Sr": "4 Ag at 3.44 Å, 5 Y (1 at 3.67 and 4 at 4.09 Å) and 4 Sr at 3.76 Å", "Y": "4 Ag at 3.04 Å, 5 Sr (1 at 3.67 and 4 at 4.09 Å) and 4 Y at 3.76 Å", "Ag": "4 Y at 3.04 Å and 4 Sr at 3.44 Å"}, "shortest_distances_of_other_pairs_Å": {"Ag–Ag": 3.76}, "energy_above_hull_meV_per_atom": null}, "notes_on_the_results": {"notes": ["Relaxing this order promised next to no gain, so its structure is the one that was relaxed without spin.", "The energy above the hull has no value, since the competing phases weren't searched for spins that no one atom holds, which could lower them too. Nor were the elements, so the formation energy, which such spins could change by much of its size, has no value either.", "The spin density's absolute value adds up to 0.56 μB per formula unit, and the moments within atomic spheres, without their signs, to 0.02. Before it's relaxed, this state lies 5.3 meV per atom below the one without spin, and 4.9 on a finer k-mesh. DFT often gives a metal weak moments that the real one lacks, so this one's may not be real."]}, "run_times": {"relaxation_and_ground_state": ["The learned potential PET-MAD, first guess at the structure, which DFT may not use (3 atoms): 16 s on 4 vCPUs (AMD EPYC).", "r²SCAN single point, 9 runs: from 8 s (3 atoms, 392 k-points, light settings) to 71 s (6 atoms, 196 k-points, spin-polarised, light settings) on 4 vCPUs (Intel Xeon), summing to 3.2 min.", "r²SCAN single point (6 atoms, 288 k-points, spin-polarised, light settings): 17 s on 16 vCPUs (AMD EPYC).", "r²SCAN relaxation (3 atoms, 400 k-points, 4 steps): 16 s on 4 vCPUs (Intel Xeon).", "r²SCAN relaxation (3 atoms, 2,352 k-points, 5 steps): 10 s on 16 vCPUs (AMD EPYC).", "r²SCAN single point, 2 runs (6 atoms, 1,600 k-points, spin-polarised): 18 to 20 min each on 4 vCPUs (Intel Xeon).", "r²SCAN single point, 2 runs (6 atoms, 1,600 k-points, spin-polarised): 5.2 to 7.3 min each on 16 vCPUs (Intel Xeon).", "r²SCAN single point, 12 runs: from 11 s (3 atoms, 200 k-points, spin-polarised, light settings) to 52 s (3 atoms, 3,200 k-points) on 4 vCPUs (Intel Xeon), summing to 5.5 min.", "r²SCAN single point (6 atoms, 3,200 k-points, spin-polarised): 8.6 min on 16 vCPUs (Intel Xeon).", "r²SCAN single point with band energies (6 atoms, 1,600 k-points, bands at 320 k-points, spin-polarised): 16 min on 4 vCPUs (Intel Xeon).", "r²SCAN single point with band energies (6 atoms, 1,600 k-points, bands at 320 k-points, spin-polarised): 5.2 min on 16 vCPUs (Intel Xeon).", "Together these used 11 vCPU-hours."]}}